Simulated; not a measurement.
{"formula": "FeSe", "space_group": "P2/c", "property": "effective masses", "method": {"name": "r²SCAN+rVV10 without spin–orbit coupling or phonons, as the bare bands' conductivity masses, averaged over each edge's carriers at 300 K", "program": "The DFT code and BoltzTraP2 26.3.1", "known_error": "Our tests don't cover masses that fail their checks, or that are from a gap under 0.1 eV."}, "notes": ["Carrier masses, by BoltzTraP2 on the DFT code's bands in r²SCAN+rVV10 without spin–orbit coupling, whose gap is 0.07 eV. They are averaged over the carriers in all of a band edge's valleys at 300 K, with one relaxation time. The figures in these notes are only a guide, and aren't given as values.", "Values are capped at 50 mₑ. A heavier mass is only rough, and the interpolation's noise can make it far too light.", "The remaining notes are on the crystal's structure and ground state.", "r²SCAN's large moments can open a gap in a chalcogenide or pnictide of Fe, Co or Ni that is really a metal, as FeSe is, though a real gap may also be over twice as wide.", "r²SCAN+rVV10 can choose the wrong magnetic order, or give one to a crystal that really has none."], "caution": "Some of these results are doubtful; see the notes after them.", "values": {"electron_mass_mₑ": null, "hole_mass_mₑ": null}, "structure": {"cell": {"a": 6.856, "b": 3.92, "c": 6.525, "beta": 106.43}, "sites": [["Fe", "4g", 0.1151, 0.2302, 0.1269], ["Se", "4g", 0.2644, 0.2699, 0.5151]], "relaxed_in": "r²SCAN+rVV10", "starting_structure": "a calculated one from the Alexandria database"}, "ground_state": {"method": "r²SCAN+rVV10", "program": "dft", "energy_above_hull_meV_per_atom": 27, "magnetic_order": "antiferromagnetic"}, "notes_on_the_results": {"notes": ["Electrons: 2.02 mₑ along c, 2.34 along b and 120 normal to the bc plane, with a harmonic mean of 3.23. Within the layers the mass runs from 2.02 mₑ along c to 2.34 along b, with a harmonic mean of 2.17. Their density-of-states mass, with all bands and valleys, is 4.77 mₑ. At the edge's own wavevector, the next band of its spin lies 0.53 eV higher. Among the states within 0.1 eV of the edge, that vertical distance falls to about 0.29 eV.", "Holes: 0.55 mₑ along b, 1.10 at 2° from c and 12.9 at 2° from the normal to the bc plane, with a harmonic mean of 1.07. Within the layers the mass runs from 0.55 mₑ along b to 1.10 along c, with a harmonic mean of 0.73. Their density-of-states mass, with all bands and valleys, is 2.10 mₑ. At the edge's own wavevector, the next band of its spin lies 0.36 eV lower. Among the states within 0.1 eV of the edge, that vertical distance falls to about 0.24 eV.", "The magnetic cell is twice as large as the crystal's primitive cell. That folds the bands, so the next band can be the same one, brought from another wavevector.", "With a gap under 0.1 eV the masses are unsure, since a slight error in the levels could close it, or change a light mass greatly.", "The remaining notes are on the crystal's structure and ground state.", "The crystal's relaxation began in space group R-3m with 4 atoms in the primitive cell, and didn't keep that symmetry.", "The crystal lies 27 meV per atom above another structure of this formula, a measured one (COD 4002152) in space group P4/nmm."]}, "run_times": {"this_property": ["r²SCAN+rVV10 single point with band energies, 6 runs (16 atoms, 784 k-points, spin-polarised): from 71 s (bands at 320 k-points) to 4.2 min (bands at 289 k-points) on 16 vCPUs, summing to 14 min.", "BoltzTraP2, band interpolation and Boltzmann transport (16 atoms, 8 bands, 474 irreducible k-points): 7 s on 4 vCPUs (AMD EPYC).", "Together these used 3.7 vCPU-hours."]}}